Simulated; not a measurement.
{"formula": "Y4ZrRh3", "space_group": "I4/mcm", "property": "Bader charges", "method": {"name": "r²SCAN, with Bader's analysis of the density", "program": "our DFT code", "known_error": "In our tests on over 100 crystals, our DFT code's and VASP's mean charges of an element differed by 0.01 e in the median, and by about 0.3 e at most, in perchlorates, where our DFT code's match a calculation with all the electrons."}, "notes": ["Sites are numbered by element in the order of the structure's list, and are given only where an element's atoms differ by 0.05 e or more.", "A Bader charge is not an oxidation state: in a salt it's usually smaller, and in an alloy it also counts how the atoms share the space.", "Our own script averages the atoms' charges, and gives any maximum of the density on a bond between two like atoms of a non-metal or metalloid to those atoms.", "Electrons between the atoms, as in an electride, count as an atom's unless the density has a maximum there."], "caution": "The crystal's structure or ground state is in some doubt; see the notes after the results.", "values": {"mean_charges_e": {"Y": 1.47, "Zr": 1.04, "Rh": -2.31}, "charges_of_unlike_sites_e": {"Rh1": -2.03, "Rh2": -2.45}, "mean_basin_volumes_Å3": {"Y": 16.8, "Zr": 17.9, "Rh": 31.4}}, "structure": {"cell": {"a": 10.911, "c": 6.031}, "sites": [["Y", "16k", 0.0818, 0.2122, 0], ["Zr", "4b", 0, 0.5, 0.25], ["Rh", "4a", 0, 0, 0.25], ["Rh", "8h", 0.1476, 0.6476, 0]], "relaxed_in": "r²SCAN", "starting_structure": "a calculated one from the Alexandria database"}, "ground_state": {"method": "r²SCAN", "program": "our DFT code", "energy_above_hull_meV_per_atom": 51, "magnetic_order": "ferromagnetic", "kind_of_order_is_decided_in_this_method": false}, "notes_on_the_results": {"notes": ["The remaining notes are on the crystal's structure and ground state.", "The magnetic order is undecided, since the lowest states are too close to rank with confidence. DFT often gives a metal weak moments that the real one lacks, so this one's may not be real."]}, "run_times": {"this_property": ["Our DFT code, r²SCAN single point with Bader charges (16 atoms, 256 k-points, spin-polarised): 33 s on 16 vCPUs (AMD EPYC)."]}}